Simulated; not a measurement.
{"material": "amorphous SiO₂/largely crystalline HfO₂ with an oxide layer of 75% B and 25% Ce", "family": "dipole layers between amorphous silica and largely crystalline hafnia", "design": {"dopant": "B", "codopant": "Ce", "share": 25}, "added_cations_1e14_per_cm2": {"B": 5.44, "Ce": 1.81}, "method": "Learned potentials made this structure. NEP89 quenched the two films, and PET-MAD relaxed them, and then, with every mass set to 25 u, melted the middle of the stack at 5000 K, held it at 3200 K for 4.5 ps, cooled it to 1400 K in 9 ps and then to 100 K, and relaxed it. r²SCAN at 500 eV (PAW, Γ point, dipole correction) then relaxed it for up to 12 steps, towards 0.12 eV/Å. Atoms tagged 0 stayed where the potentials put them, and those tagged 2 moved as one body. The undoped stacks' and crystalline oxides' values were calculated beforehand in the DFT code, with the same PAW files. A threshold shift is the vacuum step of a blank, which is the same stack with a layer of HfO₂, less this stack's.", "check_against_measurements": "This method missed its check: for six elements, differences between mean shifts were 0.32 V off, where 0.25 was allowed and predicting no change gives 0.44. That supports a large change's direction, and not its size. The other quantities are unchecked. No measured shift was compared for B. No measured shift was compared for Ce.", "limits": "There is no silicon channel, gate metal or fixed charge, and the layer was put at the interface by hand. The potentials have no explicit long-range electrostatics. PET-MAD's energies favour large dipoles more than r²SCAN's do, so it probably exaggerates differences between layers. The slab's free faces can set its gap. The melt's height is fixed by an assumed volume for each oxide, which the added thickness mostly repeats.", "note": "This is one small glass. Its step scatters from glass to glass by 0.6 to 1.2 V, depending on the layer, so only the mean of many is a prediction. A state's shares are as the DFT code divides it among the atoms, and another division would give other shares.", "zero_of_the_shifts": "The blank only adds HfO₂ to HfO₂, which should shift nothing, yet its vacuum step lies 0.26 ± 0.05 V from that of the stack with no layer, for an unknown cause. So the zero of these shifts is unsure by about that much, and those from the blank were mostly more negative than the measured ones.", "threshold_shift_of_all_cells_V": {"mean": -0.508, "standard_error": 0.073, "cells": 122, "mean_from_the_stack_with_no_layer": -0.241}, "r2SCAN": {"vacuum_step_hafnia_less_silica_eV": -0.362, "slab_gap_eV": 1.294, "highest_filled_state_shares": {"O": 0.95, "Si": 0.0, "Hf": 0.05, "Ce": 0.0, "B": 0.0}, "lowest_empty_state_shares": {"O": 0.03, "Si": 0.0, "Hf": 0.0, "Ce": 0.96, "B": 0.0}, "threshold_shift_V": -1.223, "largest_force_left_eV_per_angstrom": 0.116, "dopants": {"B": {"effective_coordination_number": 3.05, "oxygen_bond_angstrom": 1.386, "share_of_its_oxygens_on_Si": 0.39, "share_of_its_oxygens_on_Hf": 0.61}, "Ce": {"effective_coordination_number": 5.25, "oxygen_bond_angstrom": 2.273, "share_of_its_oxygens_on_Si": 0.15, "share_of_its_oxygens_on_Hf": 0.77}}, "Si_O_Si_bridges": 40, "oxygens_on_one_Si": 16, "O_O_bonds": 0}, "structure_from_the_learned_potentials": {"cell_angstrom": [10.5, 10.5, 29.0], "elements": "O O Si O O O O Si O O O Si O O O Si O Si Si O O O O O O O Si O Si Si O O O Si O O Si O Si O Si O O O O Si O O Si O Si O O O O Si O O Si O O Si Si O O Si Si O Si Si O O O Hf O Hf O Hf Hf Hf Hf Hf O O O O O Hf O O O O O O O Hf O Hf O Hf O Hf O O Hf O Hf O Hf O O O Hf O O O O Hf O O O O O Hf O Hf Hf O O O Hf O Hf O O O O Hf O Hf O O O O O Ce B O O B O B B O B O Ce O O O O B O O O", "tags": "011101100111100111110100110110010101000001100110000011000111101100001101111222121222221211121211222122211122121111222122121211211211111122222121111111111111111111111", "positions_angstrom": [[8.967, 6.445, 8.388], [10.246, 8.159, 15.242], [1.81, 5.063, 13.121], [4.778, 6.574, 10.13], [9.405, 0.626, 8.274], [5.134, 5.393, 12.504], [9.378, 5.13, 10.615], [9.169, 3.607, 6.519], [5.308, 5.463, 5.56], [4.662, 0.609, 12.042], [9.032, 4.7, 17.873], [7.912, 8.135, 11.826], [5.671, 9.231, 10.843], [7.286, 8.563, 8.151], [1.901, 3.538, 7.801], [1.85, 10.163, 11.063], [0.275, 5.522, 12.946], [2.059, 4.329, 9.175], [9.844, 10.483, 9.641], [3.077, 9.622, 10.111], [4.008, 9.13, 7.64], [3.657, 4.619, 9.244], [6.119, 5.39, 7.993], [0.86, 5.498, 9.061], [1.244, 9.148, 12.155], [9.319, 0.96, 10.812], [3.455, 10.267, 8.636], [7.988, 1.613, 13.06], [8.768, 1.396, 14.49], [6.698, 5.622, 6.441], [3.082, 10.198, 5.479], [0.898, 10.484, 9.819], [2.336, 0.606, 7.812], [9.006, 7.611, 16.134], [7.866, 4.524, 6.094], [10.023, 0.438, 14.191], [9.377, 0.523, 6.647], [7.292, 7.122, 6.085], [1.704, 3.716, 6.198], [3.676, 7.601, 5.345], [1.979, 0.696, 6.217], [7.777, 8.773, 16.064], [8.28, 6.287, 15.457], [3.804, 6.419, 7.525], [4.608, 0.813, 9.159], [2.353, 2.656, 11.737], [6.776, 1.079, 10.686], [8.884, 2.026, 6.195], [8.414, 7.812, 9.062], [9.402, 3.874, 8.104], [4.685, 5.792, 8.716], [0.396, 0.261, 6.07], [1.752, 3.296, 10.378], [1.722, 3.446, 12.989], [2.661, 4.949, 5.635], [9.754, 5.168, 9.009], [0.123, 4.007, 5.837], [4.523, 9.952, 15.572], [8.001, 0.76, 11.7], [2.63, 5.72, 11.827], [7.62, 7.434, 10.407], [7.172, 8.71, 6.518], [9.381, 5.684, 12.163], [2.018, 1.083, 11.827], [8.358, 9.813, 6.148], [4.127, 9.036, 6.024], [3.829, 6.07, 5.942], [2.122, 2.226, 5.641], [4.131, 6.297, 11.634], [5.337, 0.328, 10.595], [5.762, 9.239, 5.852], [9.489, 8.894, 9.573], [2.171, 9.559, 17.629], [6.491, 5.772, 13.837], [9.987, 2.014, 19.239], [3.849, 9.423, 22.12], [0.348, 5.542, 23.6], [2.096, 1.587, 23.224], [8.22, 4.263, 16.018], [7.345, 4.179, 22.13], [5.338, 6.149, 19.474], [2.098, 6.839, 23.228], [9.088, 5.59, 21.649], [7.35, 7.987, 23.655], [9.085, 0.339, 21.637], [0.347, 7.985, 23.651], [3.931, 9.649, 19.941], [0.347, 4.176, 22.126], [7.388, 1.402, 19.611], [6.414, 4.264, 15.115], [4.856, 1.6, 18.416], [5.6, 8.309, 21.84], [2.12, 7.237, 17.72], [2.096, 5.588, 21.645], [0.362, 9.573, 19.96], [1.976, 5.658, 19.487], [7.345, 2.734, 23.653], [7.347, 9.425, 22.12], [9.094, 3.063, 21.837], [9.116, 0.026, 19.485], [9.096, 8.309, 21.836], [0.346, 9.424, 22.122], [7.342, 0.292, 23.595], [0.442, 6.854, 19.775], [5.721, 8.488, 16.363], [2.322, 4.694, 17.735], [9.093, 1.589, 23.223], [5.596, 3.063, 21.839], [8.187, 3.052, 18.928], [5.599, 5.591, 21.647], [7.394, 4.413, 20.026], [3.919, 3.128, 16.366], [8.989, 6.217, 19.304], [7.254, 2.905, 17.18], [3.849, 0.289, 23.593], [2.099, 3.06, 21.834], [0.348, 2.732, 23.646], [3.584, 3.14, 18.414], [5.594, 0.34, 21.635], [3.848, 7.984, 23.651], [7.167, 6.894, 19.418], [2.098, 8.31, 21.836], [7.418, 9.488, 19.991], [5.599, 6.838, 23.233], [7.695, 0.651, 15.512], [5.757, 0.128, 19.454], [5.595, 1.585, 23.223], [3.451, 7.016, 19.876], [3.748, 4.366, 20.035], [0.339, 0.292, 23.593], [2.18, 8.708, 19.452], [6.464, 10.242, 17.38], [0.689, 9.431, 14.045], [5.033, 4.892, 17.945], [9.175, 7.327, 12.389], [1.851, 2.282, 18.936], [7.344, 5.542, 23.611], [9.096, 6.84, 23.232], [3.844, 2.732, 23.653], [3.847, 4.176, 22.127], [2.094, 0.337, 21.64], [5.055, 1.985, 13.908], [3.847, 5.542, 23.602], [2.345, 10.332, 14.633], [8.118, 5.057, 12.921], [5.505, 1.862, 15.968], [3.248, 9.598, 15.275], [6.484, 7.83, 12.615], [0.514, 4.048, 19.904], [7.815, 10.224, 16.691], [9.183, 2.838, 15.077], [0.676, 2.754, 19.354], [4.581, 1.838, 12.666], [5.418, 6.956, 15.128], [2.292, 8.37, 16.997], [9.33, 7.367, 17.676], [3.702, 5.63, 16.291], [2.815, 8.291, 15.701], [4.174, 7.859, 12.185], [3.961, 2.821, 11.919], [2.496, 5.491, 14.512], [5.384, 8.381, 11.872], [4.997, 7.525, 17.824], [8.122, 9.689, 12.105], [8.893, 10.413, 17.528]]}, "structure_after_r2SCAN": {"cell_angstrom": [10.5, 10.5, 29.0], "elements": "O O Si O O O O Si O O O Si O O O Si O Si Si O O O O O O O Si O Si Si O O O Si O O Si O Si O Si O O O O Si O O Si O Si O O O O Si O O Si O O Si Si O O Si Si O Si Si O O O Hf O Hf O Hf Hf Hf Hf Hf O O O O O Hf O O O O O O O Hf O Hf O Hf O Hf O O Hf O Hf O Hf O O O Hf O O O O Hf O O O O O Hf O Hf Hf O O O Hf O Hf O O O O Hf O Hf O O O O O Ce B O O B O B B O B O Ce O O O O B O O O", "tags": "011101100111100111110100110110010101000001100110000011000111101100001101111222121222221211121211222122211122121111222122121211211211111122222121111111111111111111111", "positions_angstrom": [[8.967, 6.445, 8.388], [10.163, 8.222, 15.198], [1.778, 5.083, 13.044], [4.758, 6.6, 10.111], [9.405, 0.626, 8.274], [5.072, 5.425, 12.486], [9.354, 5.13, 10.599], [9.169, 3.607, 6.519], [5.308, 5.463, 5.56], [4.76, 0.669, 12.024], [8.963, 4.797, 17.787], [7.896, 8.163, 11.807], [5.661, 9.243, 10.818], [7.286, 8.563, 8.151], [1.901, 3.538, 7.801], [1.851, 10.154, 11.043], [0.232, 5.501, 12.905], [2.055, 4.333, 9.171], [9.865, 10.478, 9.63], [3.08, 9.608, 10.102], [4.008, 9.13, 7.64], [3.654, 4.621, 9.24], [6.119, 5.39, 7.993], [0.86, 5.498, 9.061], [1.216, 9.145, 12.122], [9.369, 0.959, 10.812], [3.455, 10.267, 8.636], [7.934, 1.69, 12.959], [8.697, 1.476, 14.397], [6.698, 5.622, 6.441], [3.082, 10.198, 5.479], [0.917, 10.478, 9.787], [2.336, 0.606, 7.812], [8.884, 7.708, 16.057], [7.866, 4.524, 6.094], [9.93, 0.488, 14.104], [9.377, 0.523, 6.647], [7.292, 7.122, 6.085], [1.704, 3.716, 6.198], [3.676, 7.601, 5.345], [1.979, 0.696, 6.217], [7.666, 8.867, 15.924], [8.189, 6.369, 15.373], [3.804, 6.419, 7.525], [4.608, 0.813, 9.159], [2.353, 2.653, 11.692], [6.828, 1.057, 10.568], [8.884, 2.026, 6.195], [8.414, 7.812, 9.062], [9.402, 3.874, 8.104], [4.685, 5.792, 8.716], [0.396, 0.261, 6.07], [1.718, 3.289, 10.351], [1.749, 3.462, 12.946], [2.661, 4.949, 5.635], [9.754, 5.168, 9.009], [0.123, 4.007, 5.837], [4.435, 10.069, 15.432], [8.012, 0.786, 11.64], [2.582, 5.757, 11.748], [7.6, 7.444, 10.396], [7.172, 8.71, 6.518], [9.345, 5.71, 12.134], [2.045, 1.076, 11.798], [8.358, 9.813, 6.148], [4.127, 9.036, 6.024], [3.829, 6.07, 5.942], [2.122, 2.226, 5.641], [4.089, 6.334, 11.605], [5.372, 0.341, 10.562], [5.762, 9.239, 5.852], [9.49, 8.893, 9.572], [2.027, 9.643, 17.491], [6.438, 5.825, 13.809], [9.903, 2.078, 19.126], [3.724, 9.526, 21.994], [0.222, 5.645, 23.474], [1.971, 1.689, 23.097], [8.201, 4.336, 15.944], [7.219, 4.282, 22.004], [5.209, 6.278, 19.388], [1.972, 6.942, 23.102], [8.962, 5.692, 21.522], [7.224, 8.09, 23.529], [8.959, 0.441, 21.511], [0.221, 8.087, 23.525], [3.808, 9.76, 19.805], [0.221, 4.279, 21.999], [7.271, 1.512, 19.491], [6.383, 4.319, 15.064], [4.763, 1.72, 18.285], [5.474, 8.411, 21.713], [2.021, 7.317, 17.59], [1.97, 5.691, 21.519], [0.237, 9.661, 19.835], [1.84, 5.76, 19.38], [7.219, 2.837, 23.526], [7.221, 9.528, 21.994], [8.968, 3.165, 21.71], [9.006, 0.112, 19.358], [8.97, 8.412, 21.71], [0.22, 9.527, 21.996], [7.216, 0.395, 23.468], [0.307, 6.94, 19.665], [5.614, 8.602, 16.247], [2.214, 4.787, 17.622], [8.967, 1.691, 23.096], [5.47, 3.165, 21.713], [8.12, 3.146, 18.856], [5.473, 5.694, 21.52], [7.291, 4.523, 19.901], [3.851, 3.257, 16.26], [8.847, 6.313, 19.227], [7.227, 2.982, 17.09], [3.723, 0.392, 23.467], [1.973, 3.162, 21.707], [0.222, 2.835, 23.52], [3.473, 3.249, 18.298], [5.468, 0.442, 21.509], [3.722, 8.086, 23.524], [7.033, 7.005, 19.369], [1.972, 8.412, 21.71], [7.294, 9.597, 19.857], [5.473, 6.941, 23.107], [7.594, 0.756, 15.397], [5.647, 0.232, 19.339], [5.469, 1.688, 23.097], [3.317, 7.119, 19.759], [3.638, 4.472, 19.908], [0.213, 0.394, 23.467], [2.066, 8.824, 19.333], [6.362, 10.353, 17.251], [0.59, 9.481, 13.985], [4.926, 5.032, 17.828], [9.174, 7.361, 12.352], [1.758, 2.377, 18.819], [7.218, 5.645, 23.484], [8.97, 6.942, 23.106], [3.718, 2.834, 23.526], [3.722, 4.278, 22.001], [1.968, 0.439, 21.514], [5.037, 2.128, 13.838], [3.721, 5.644, 23.476], [2.215, 10.426, 14.574], [8.063, 5.116, 12.881], [5.452, 1.998, 15.913], [3.156, 9.704, 15.176], [6.466, 7.86, 12.598], [0.393, 4.124, 19.786], [7.704, 10.33, 16.573], [9.141, 2.908, 14.982], [0.577, 2.833, 19.242], [4.608, 1.916, 12.593], [5.327, 7.004, 15.075], [2.194, 8.452, 16.875], [9.149, 7.481, 17.609], [3.601, 5.754, 16.217], [2.765, 8.378, 15.597], [4.152, 7.892, 12.16], [3.961, 2.842, 11.798], [2.448, 5.572, 14.416], [5.368, 8.402, 11.846], [4.902, 7.686, 17.735], [8.1, 9.719, 12.083], [8.787, 10.504, 17.403]]}, "run_times": ["melt and quench of 2 cells with the learned potential PET-MAD, 64 runs (165 atoms): 2,127 to 4,550 s each on 4 vCPUs (AMD EPYC, Intel Xeon).", "r²SCAN relaxation, 126 runs (165 atoms): 375 to 9,217 s each on 16 vCPUs (AMD EPYC, Intel Xeon).", "HSE06 single point, 3 runs (165 atoms): 893 to 955 s each on 16 vCPUs (Intel Xeon).", "r²SCAN relaxation, with no result as it passed its time limit: 21,604 s on 16 vCPUs (Intel Xeon)."]}